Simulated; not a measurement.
{"formula": "Cs2SbAs2", "space_group": "Fmmm", "property": "relaxed structure and formation energy", "method": {"name": "r²SCAN+rVV10", "program": "dft"}, "notes": ["A learned potential took the relaxation's first steps, and DFT finished it. No distortion of lower symmetry was looked for, except any that an order of spins or orbitals brings, so the crystal may be unstable against one.", "The values with spin–orbit coupling rest on a further run, with no atom moved. All the others leave it out.", "The hull is built from a list of measured and predicted phases of these elements, in the same method. Most of those were relaxed by a learned potential and then loosely by DFT, which in a few left the potential's cell as it was.", "A label such as Cs1 counts that element's sites, in the structure's order.", "The formation energy is relative to bcc Cs, rhombohedral Sb and grey As.", "Our list of phases has no other structure of this formula, so none was compared."], "caution": "Some of these results are doubtful; see the notes after them.", "values": {"formation_energy_eV_per_atom": -0.551, "energy_above_hull_meV_per_atom": 16, "cohesive_energy_eV_per_atom": 2.65, "band_gap_eV": 0.48, "gap_is_direct": true, "least_direct_gap_eV": 0.48, "density_g_per_cm3": 4.28, "volume_Å3_per_atom": 41.71, "magnetic_order": "none", "formation_energy_with_spin_orbit_eV_per_atom": -0.553, "band_gap_with_spin_orbit_eV": 0.48, "least_direct_gap_with_spin_orbit_eV": 0.48, "dimensions_of_bonding": 3, "is_polar": false, "nearest_neighbours_Å": {"As–As": 2.38, "Sb–As": 2.58, "Cs–As": 3.83}, "neighbours": {"Cs1": "4 As at 3.83 Å [CsAs₄ square]", "Cs2": "8 As (4 at 3.85 and 4 at 3.86 Å) and 2 Sb at 3.86 Å", "Sb": "2 As at 2.58 Å (118° apart)", "As": "1 As at 2.38 Å, 1 Sb at 2.58 Å (As–As–Sb 121°) and 6 Cs (2 at 3.83, 2 at 3.85 and 2 at 3.86 Å)"}, "lowest_mixture_of_other_formulas": [{"formula": "Cs2As3", "space_group": "Fmmm", "share_of_atoms": 0.667, "formation_energy_eV_per_atom": -0.591, "structure_is_from": "the Materials Project"}, {"formula": "CsSb2", "space_group": "C2/m", "share_of_atoms": 0.2, "formation_energy_eV_per_atom": -0.45, "structure_is_by_analogy": true}, {"formula": "CsSb", "space_group": "P2_12_12_1", "share_of_atoms": 0.133, "formation_energy_eV_per_atom": -0.621, "structure_is_from": "the Materials Project"}], "energy_above_that_mixture_meV_per_atom": 16}, "structure": {"cell": {"a": 9.952, "b": 10.698, "c": 15.672}, "sites": [["Cs", "8f", 0.25, 0.25, 0.25], ["Cs", "8h", 0, 0.2268, 0], ["Sb", "8i", 0, 0, 0.3395], ["As", "16n", 0.2224, 0, 0.4242]], "relaxed_in": "r²SCAN+rVV10", "before_relaxation": {"source": "a calculated one, made by putting other elements into a structure from the Materials Project or the Crystallography Open Database and relaxing it with the learned potential PET-OMat", "space_group": "Fmmm", "cell": {"a": 10.293, "b": 10.693, "c": 16.343}, "sites": [["Cs", "8f", 0.25, 0.25, 0.25], ["Cs", "8h", 0, 0.2282, 0], ["Sb", "8i", 0, 0, 0.3434], ["As", "16n", 0.2193, 0, 0.4264]]}}, "notes_on_the_results": {"notes": ["With a gap as narrow as this crystal's, r²SCAN+rVV10 can put the wrong valley lowest, as it does in Ge.", "No moments survive from a start with parallel spins.", "The band gap is direct, at the zone-boundary point k = (0, 1, 0). Here k is in the reciprocal axes of the conventional cell.", "In r²SCAN+rVV10, a gap as narrow as this crystal's is often half the real one, or less."], "on_the_method": {"known_error": "On compounds with a large volume per atom in our tests, it missed measured formation enthalpies by 0.06 eV per atom and volumes by 1.7% on average. Its competing phases and elements may have used any of our builds. Put on one zero, their energies agreed within 0.13 meV per atom in nine of ten, but about one magnetic run in fifty ended in another state."}}, "run_times": {"relaxation_and_ground_state": ["The learned potential PET-MAD, first guess at the structure, which DFT may not use (10 atoms): 12 s on 4 vCPUs (AMD EPYC).", "r²SCAN+rVV10 single point, 2 runs (10 atoms): 8 s (32 k-points) and 15 s (3×3×3 k-mesh, spin-polarised) on 4 vCPUs (Intel Xeon).", "r²SCAN+rVV10 relaxation, 2 runs (10 atoms): 9 s (96 k-points, 2 steps) and 12 s (45 k-points, 6 steps) on 16 vCPUs (Intel Xeon).", "r²SCAN+rVV10 single point with band energies (10 atoms, 75 k-points, bands at 67 k-points): 17 s on 16 vCPUs (Intel Xeon).", "r²SCAN+rVV10 single point with band energies (10 atoms, 75 k-points, bands at 4 k-points): 11 s on 4 vCPUs (Intel Xeon).", "r²SCAN+rVV10+SOC single point with band energies (10 atoms, 32 k-points, bands at 8 k-points): 12 s on 16 vCPUs (Intel Xeon).", "Together these used 16 vCPU-minutes."]}}